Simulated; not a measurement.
{"formula": "Sc2GaVO6", "space_group": "R3", "property": "relaxed structure and formation energy", "method": {"name": "r²SCAN+U (U = 1 eV on V)", "program": "dft", "known_error": "On oxides and halides with a U in our tests, it missed measured formation enthalpies by 0.03 eV per atom and volumes by 1% on average. Its competing phases and elements may have used one too. Put on one zero, their energies agreed within 0.13 meV per atom in nine of ten, but about one magnetic run in fifty ended in another state."}, "notes": ["A learned potential took the relaxation's first steps, and DFT finished it. No distortion of lower symmetry was looked for, except any that an order of spins or orbitals brings, so the crystal may be unstable against one.", "The hull is built from a list of measured and predicted phases of these elements, in the same method. Most of those were relaxed by a learned potential and then loosely by DFT, which in a few left the potential's cell as it was.", "The energies of the metals with a U, and of O₂, F₂ and Cl₂, each have a shift that is fitted to measured formation enthalpies.", "A label such as Sc1 counts that element's sites, in the structure's order.", "Our list of phases has no other structure of this formula, so none was compared.", "Its gap is called direct or indirect in the zone of the magnetic cell, which is twice as large as the crystal's primitive cell and folds its bands.", "In our tests on oxides, the gap in r²SCAN with a U missed measured ones by 0.5 eV on average, and was about as often too wide as too narrow.", "r²SCAN+U can choose the wrong magnetic order, or give one to a crystal that really has none."], "caution": "Some of these results are doubtful; see the notes after them.", "values": {"formation_energy_eV_per_atom": -3.099, "energy_above_hull_meV_per_atom": 52, "band_gap_eV": 1.59, "gap_is_direct": false, "least_direct_gap_eV": 1.64, "density_g_per_cm3": 4.74, "volume_Å3_per_atom": 10.73, "magnetic_order": "antiferromagnetic", "kind_of_order_is_decided_in_this_method": true, "net_moment_μB_per_formula_unit": 0.0, "dimensions_of_bonding": 3, "is_polar": true, "nearest_neighbours_Å": {"Ga–O": 1.94, "V–O": 1.98, "Sc–O": 2.05}, "neighbours": {"Sc1": "6 O (3 at 2.07 and 3 at 2.17 Å) [ScO₆ octahedron, angles 76 to 106°]", "Sc2": "6 O (3 at 2.05 and 3 at 2.20 Å) [ScO₆ octahedron, angles 76 to 108°]", "Ga": "6 O (3 at 1.94 and 3 at 2.09 Å) [GaO₆ octahedron, angles 80 to 101°]", "V": "6 O (3 at 1.98 and 3 at 2.09 Å) [VO₆ octahedron, angles 81 to 99°]", "O1": "1 Ga at 1.94 Å, 2 Sc at 2.07 and 2.20 Å and 1 V at 2.09 Å", "O2": "1 V at 1.98 Å, 2 Sc at 2.05 and 2.17 Å and 1 Ga at 2.09 Å"}, "shortest_distances_of_other_pairs_Å": {"Sc–Ga": 2.92, "Sc–V": 2.93, "Sc–Sc": 3.75, "Ga–V": 3.75}, "lowest_mixture_of_other_formulas": [{"formula": "Sc2O3", "space_group": "Ia-3", "share_of_atoms": 0.5, "formation_energy_eV_per_atom": -3.946, "structure_is_from": "the Materials Project"}, {"formula": "GaVO3", "space_group": "C2/c", "share_of_atoms": 0.5, "formation_energy_eV_per_atom": -2.356, "structure_is_from": "our own calculations"}], "energy_above_that_mixture_meV_per_atom": 52}, "structure": {"cell": {"a": 5.184, "c": 13.832}, "sites": [["Sc", "3a", 0, 0, 0], ["Sc", "3a", 0, 0, 0.4965], ["Ga", "3a", 0, 0, 0.2111], ["V", "3a", 0, 0, 0.7082], ["O", "9b", 0.0447, 0.3528, 0.2752], ["O", "9b", 0.0463, 0.6887, 0.7763]], "relaxed_in": "r²SCAN+U (U = 1 eV on V)", "before_relaxation": {"source": "a calculated one from the Alexandria database", "space_group": "R3", "cell": {"a": 5.242, "c": 14.041}, "sites": [["Sc", "3a", 0, 0, 0], ["Sc", "3a", 0, 0, 0.4958], ["Ga", "3a", 0, 0, 0.2107], ["V", "3a", 0, 0, 0.7069], ["O", "9b", 0.0424, 0.354, 0.274], ["O", "9b", 0.0439, 0.6848, 0.7751]]}}, "notes_on_the_results": {"notes": ["Through its 6 O, Sc1 shares a face with 1 Ga, edges with 3 V, and corners with 6 Sc (Sc–O–Sc 126°) and 3 Ga. Through its 6 O, Sc2 shares a face with 1 V, edges with 3 Ga, and corners with 6 Sc (Sc–O–Sc 126°) and 3 V. Through its 6 O, Ga shares a face with 1 Sc, edges with 3 Sc, and corners with 3 Sc and 6 V. Through its 6 O, V shares a face with 1 Sc, edges with 3 Sc, and corners with 3 Sc and 6 Ga.", "The formation energy is relative to hcp Sc (ferromagnetic in r²SCAN, unlike the real metal; the moments lower that metal by about 40 meV per Sc atom), α-Ga, V's fitted energy and O₂'s fitted energy.", "Occupations of the d shells' natural orbitals, out of 1 for each spin, with U = 1 eV on V: V, majority 0.98 × 2, 0.24 × 2, 0.14 and minority 0.21 × 2, 0.10, 0.08 × 2.", "The electrons with a U may settle in several states, and this is the lowest that a search found in this cell."]}, "run_times": {"relaxation_and_ground_state": ["The learned potential PET-OMat, first guess at the structure, which DFT may not use (10 atoms): 13 s on 4 vCPUs (Intel Xeon).", "r²SCAN+U single point (10 atoms, 98 k-points, spin-polarised): 33 s on 4 vCPUs (AMD EPYC).", "r²SCAN+U search for the lowest filling of the orbitals, 2 runs (spin-polarised, light settings): 16 s (20 atoms, 12 k-points) and 57 s (10 atoms, 3×3×3 k-mesh) on 4 vCPUs (AMD EPYC).", "r²SCAN+U single point, 9 runs: from 10 s (10 atoms, 98 k-points, spin-polarised) to 31 s (10 atoms, 7×7×7 k-mesh, spin-polarised) on 4 vCPUs (AMD EPYC), summing to 3.0 min.", "r²SCAN+U single point, 4 runs (spin-polarised): from 12 s (20 atoms, 64 k-points, light settings) to 36 s (20 atoms, 216 k-points) on 16 vCPUs (AMD EPYC), summing to 76 s.", "r²SCAN+U relaxation (10 atoms, 98 k-points, spin-polarised, 6 steps): 17 s on 16 vCPUs (AMD EPYC).", "r²SCAN+U single point with band energies, 2 runs (20 atoms, 216 k-points, spin-polarised): 40 s (bands at 31 k-points) and 62 s (bands at 133 k-points) on 16 vCPUs (AMD EPYC).", "Together these used 72 vCPU-minutes."]}}